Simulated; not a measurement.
{"formula": "Li2CeAs2", "space_group": "P-3m1", "property": "electric field gradients and quadrupole couplings", "method": {"name": "r²SCAN", "program": "dft", "known_error": "In our tests on 74 crystals, 83 quadrupole couplings of various elements lay typically 10% from the measured ones, and within 25% four times in five, though small ones can be far off."}, "notes": ["The gradients are for atoms at rest. Vzz is the tensor's principal value of largest size. A coupling is the size of eQVzz/h, for the isotope's tabulated quadrupole moment Q (Stone, IAEA, INDC(NDS)-0833, 2021).", "Spin–orbit coupling is left out, which can move the gradients at and beside Ce. In our tests it moved some heavy elements' by next to nothing, and Bi's in Bi₂Se₃ by over half.", "The remaining notes are on the crystal's structure and ground state.", "r²SCAN leaves the 4f electron of trivalent Ce at the Fermi level, which can make an insulator a metal. A partly filled 4f shell has several states in r²SCAN, and a calculation can end in one that is up to 0.1 eV per atom above the lowest."], "caution": "The crystal's structure or ground state is in some doubt; see the notes after the results.", "values": {"sites": {"Li": {"Vzz_1e21_V_per_m2": 0.0}, "Ce": {"Vzz_1e21_V_per_m2": null}, "As": {"Vzz_1e21_V_per_m2": 2.12, "asymmetry": 0.0, "Vzz_axis": "along c (towards a neighbouring Li)", "isotope": "75As", "quadrupole_coupling_size_MHz": 16.0, "highest_NQR_line_MHz": 7.98}}}, "structure": {"cell": {"a": 4.263, "c": 6.844}, "sites": [["Li", "2d", "1/3", "2/3", 0.3775], ["Ce", "1a", 0, 0, 0], ["As", "2d", "1/3", "2/3", 0.768]], "relaxed_in": "r²SCAN", "starting_structure": "a calculated one from the Materials Project"}, "ground_state": {"method": "r²SCAN", "program": "dft", "energy_above_hull_meV_per_atom": 12, "magnetic_order": "none"}, "notes_on_the_results": {"notes": ["In 10²¹ V/m², Vzz comes out as +5.13 (asymmetry 0.00) at Ce. That isn't given as a value, since the f shell may be partly filled, and this calculation can't be relied on for which of its orbitals are filled.", "By Löwdin's projections, As's p orbital along the axis of Vzz holds 1.38 electrons, and the two across it 1.39 each on average. These counts move charge from anions to cations, so they compare only between sites with like neighbours, and to about 0.03 electron. In our tests an imbalance of under 0.2 electron followed the gradient poorly.", "At Li, Vzz is under 0.005 in size, and is counted as zero.", "The remaining notes are on the crystal's structure and ground state.", "At its size, the gap in r²SCAN is typically 20 to 40% too narrow, by our tests, and can be under half the real one.", "Its Ce comes out tetravalent, with no moment, which is doubtful in a compound without N, O, F or Cl: in our tests Ce was trivalent in all 30 such compounds that had a gap and a measured structure, though most of their formulas ask for that. So the real crystal, if it exists, may have moments on Ce, and then a narrower gap or none, whatever the method's usual error."]}, "run_times": {"this_property": ["r²SCAN single point with electric field gradients (5 atoms, 450 k-points): 17 s on 4 vCPUs (Intel Xeon).", "r²SCAN single point (5 atoms, 450 k-points): 15 s on 4 vCPUs (Intel Xeon).", "Together these used 2.1 vCPU-minutes."]}}